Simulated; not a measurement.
{"formula": "PtO2", "space_group": "P6_3mc", "property": "electronic permittivity and Born charges", "method": {"name": "HSE06 perturbation theory, with the ions held, on the structure from r²SCAN+rVV10", "program": "dft", "known_error": "In our tests of HSE06 on 19 crystals without moments, the electronic permittivity was typically 2% from the measured one, and at worst 35% too low."}, "notes": ["The indices and the reflectance, at normal incidence, hold well below the gap and above the vibrations, and the polarisability is by Clausius and Mossotti's relation. A single permittivity is a mean over directions, and the single index and the reflectance follow from the mean electronic permittivity. The principal indices are listed lowest first, and the birefringence is their spread.", "Tensors have x along a and y in the plane of a and b, and a Born tensor is that of the atom at its site's listed position, with a row for each direction of the field. An element's sites are numbered in the structure's order.", "The structure's stability wasn't tested in HSE06.", "The values leave out spin–orbit coupling.", "The remaining notes are on the crystal's structure and ground state.", "In our tests on compounds of Rh, Ir, Pd, Pt or Au with oxygen or a halogen, the gap in r²SCAN+rVV10 was typically 30 to 50% narrower than HSE06's, which may itself be too wide."], "values": {"electronic_permittivity": 6.71, "refractive_index": 2.59, "principal_refractive_indices": [1.798, 2.908, 2.908], "birefringence": 1.11, "reflectance_below_the_gap": 0.196, "electronic_polarisability_Å3_per_formula_unit": 5.44, "electronic_permittivity_tensor": [[8.45, 0, 0], [0, 8.45, 0], [0, 0, 3.23]], "born_charges_e": [{"site": "Pt", "mean": 3.53, "tensor": [[4.78, 0, 0], [0, 4.78, 0], [0, 0, 1.04]]}, {"site": "O1", "mean": -1.79, "tensor": [[-2.43, 0, 0], [0, -2.43, 0], [0, 0, -0.52]]}, {"site": "O2", "mean": -1.74, "tensor": [[-2.35, 0, 0], [0, -2.35, 0], [0, 0, -0.52]]}]}, "structure": {"cell": {"a": 3.118, "c": 8.246}, "sites": [["Pt", "2b", "1/3", "2/3", 0], ["O", "2a", 0, 0, 0.1133], ["O", "2b", "1/3", "2/3", 0.387]], "relaxed_in": "r²SCAN+rVV10", "starting_structure": "a calculated one from the Materials Project"}, "ground_state": {"method": "r²SCAN+rVV10", "program": "dft", "energy_above_hull_meV_per_atom": 73, "magnetic_order": "none"}, "notes_on_the_results": {"notes": ["The remaining notes are on the crystal's structure and ground state.", "The crystal lies 73 meV per atom above another structure of this formula, a measured one (COD 1530633) in space group Pnnm."]}, "run_times": {"this_property": ["HSE06 single point (6 atoms, 108 k-points): 10 s on 16 vCPUs (Intel Xeon).", "HSE06 DFPT permittivity and Born charges with their ground state (6 atoms, 108 k-points, further k-points of its own for the field's response): 42 s on 16 vCPUs (Intel Xeon).", "Together these used 14 vCPU-minutes."]}}